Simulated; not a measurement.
{"formula": "La3Ga5TaO14", "space_group": "P321", "property": "surface energy and work function", "of": {"face": "(1 1 -2 1)", "terminations": ["O, with GaO2 at 0.56 Å beneath it as cut", "2 O, with O at 0.17 Å beneath it as cut"]}, "method": {"name": "r²SCAN on a slab", "program": "dft", "known_error": "In our r²SCAN tests, work functions were 0.2 eV too low on average and up to 0.7 (37 faces of 16 crystals), and five elements' mean surface energies within 21% of measurement; compounds' are untested."}, "notes": ["The surface stress is rough: in our test on one face of a metal, it went from 0.8 to 1.9 N/m with the mesh and the thickness.", "The slab's two sides differ, so its energy and stress are their means, and any pair of numbers is in the order of the terminations.", "The slab is bare and stoichiometric. A learned potential (PET-OMat) chose its cut and starting positions, from which r²SCAN relaxed it, with its middle held. A reconstruction may have been missed, and no other thickness was tried.", "The values leave out spin–orbit coupling."], "caution": "Some of these results are doubtful; see the notes after them.", "values": {"mean_surface_energy_J_per_m2": 0.73, "work_function_eV": [4.6, 2.94], "mean_tensile_surface_stress_averaged_over_directions_N_per_m": 1.8, "outer_atoms_move_out_from_slab_middle_A": [{"O": -0.29}, {"O": {"least": -0.41, "greatest": -0.02}}]}, "structure": {"cell": {"a": 8.243, "c": 5.227}, "sites": [["La", "3e", 0.4267, 0, 0], ["Ga", "2d", "1/3", "2/3", 0.4699], ["Ga", "3f", 0.7581, 0, 0.5], ["Ta", "1a", 0, 0, 0], ["O", "2d", "1/3", "2/3", 0.8168], ["O", "6g", 0.0773, 0.2198, 0.7622], ["O", "6g", 0.1453, 0.6875, 0.3058]], "relaxed_in": "r²SCAN", "starting_structure": "a calculated one from the Materials Project", "slab": {"atoms": 92, "thickness_A": 12.9, "surface_cell": {"a": 9.76, "b": 9.76, "gamma": 94.0}}}, "ground_state": {"method": "r²SCAN", "program": "dft", "energy_above_hull_meV_per_atom": 71, "magnetic_order": "none"}, "notes_on_the_results": {"notes": ["Relaxing forms new Ga–O bonds of 1.85 Å in place of severed ones.", "It moves O atoms by up to 1.2 Å, so the values are of a face that has rearranged, and may no longer end as it was cut.", "The slab has a gap of 0.15 eV, at whose middle the Fermi level is taken.", "The cut breaks 7.4 La–O (2.44 to 2.93 Å), 5.3 Ga–O (1.81 to 1.87 Å) and 1.1 Ta–O (2.02 Å) bonds per nm², besides 2.1 Ga–O (2.70 Å) contacts, for the two new faces together.", "Another cut of this face gives 0.7 J/m², as the mean of its two sides.", "The remaining notes are on the crystal's structure and ground state.", "The ground state's Fermi level lies about 0.8 eV above a gap of about 4.3 eV, with 1 electron between them for every 23 atoms.", "Spin–orbit coupling takes the ground state's density of states at the Fermi level from 0.15 to 0.10 per eV per atom."]}, "run_times": {"this_property": ["The learned potential PET-OMat, first guess at the structure, which DFT may not use (23 atoms): 11 s on 4 vCPUs (AMD EPYC).", "The learned potential PET-OMat, screening and relaxations of candidate slabs, 4 runs: from 2.2 min (at most 112 atoms, 1 face) to 11 min (at most 112 atoms, 9 faces) on 16 vCPUs (AMD EPYC), summing to 29 min.", "r²SCAN relaxation in a fixed cell, 6 runs (cell with vacuum): from 2.4 min (46 atoms, 35 k-points, 11 steps) to 11 min (92 atoms, 16 k-points, 10 steps) on 16 vCPUs, summing to 27 min.", "r²SCAN single point, 9 runs: from 65 s (46 atoms, 77 k-points, cell with vacuum) to 7.3 min (92 atoms, 36 k-points, cell with vacuum) on 16 vCPUs, summing to 32 min.", "r²SCAN single point with band energies, 2 runs (cell with vacuum): 99 s (46 atoms, 77 k-points, bands at 29 k-points) and 4.8 min (92 atoms, 36 k-points, bands at 14 k-points) on 16 vCPUs.", "Together these used 25 vCPU-hours.", "These runs were for 6 cuts of its faces together."]}}